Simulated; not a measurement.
{"formula": "La2ScAlO6", "space_group": "P2_1/c", "property": "point defect", "of": {"defect": "Eu on La's site"}, "method": {"name": "HSE06 supercell at one k-point, with the atoms held where r²SCAN left them after a search in PBEsol, and corrected for its size", "program": "VASP 6.6.1, with our DFT code for the band gap and the permittivities, and pydefect 0.10.1 for the correction", "known_error": "Levels of a 4f shell weren't checked against measurement, but in r²SCAN Eu's lay 1.1 and 2.9 eV nearer the valence band, in two crystals, than an empirical model of spectra puts them."}, "notes": ["Charges from +2 to −2 were calculated, in a supercell of 80 atoms whose images lie 11.1 Å apart. There, at one mean-value k-point, away from Γ, VASP relaxed 17 defect structures with PBEsol, and then, with r²SCAN, the best at each charge that the defect held. A relaxation stops, often at its first step in the second functional, once it is predicted to gain under 4 meV more in the first or 8 meV in the second, and that gain is counted. One that runs out of steps may have up to 50 meV left. The size correction (after Kumagai and Oba) uses a static permittivity of 26 to 30 by axis.", "Each charge's spin was set by Hund's rule. An electron that might trap itself beside it wasn't sought. Only the nearest neighbours are listed, so longer bonds may be left out.", "The remaining notes are on the crystal's structure and ground state.", "The gap in r²SCAN is typically 20 to 30% too narrow, by our tests."], "caution": "Some of these results are doubtful; see the notes after them.", "structure": {"cell": {"a": 5.555, "b": 5.548, "c": 9.593, "beta": 125.12}, "sites": [["La", "4e", 0.257, 0.0227, 0.7509], ["Sc", "2a", 0, 0, 0], ["Al", "2d", 0.5, 0, 0.5], ["O", "4e", 0.1869, 0.0118, 0.2605], ["O", "4e", 0.2743, 0.7136, 0.0391], ["O", "4e", 0.3273, 0.2322, 0.0394]], "relaxed_in": "r²SCAN", "starting_structure": "a calculated one from the Alexandria database"}, "values": {"host_band_gap_eV": 5.91, "stable_charges": [0, -1], "transition_levels": [{"charges": "0/-1", "above_valence_band_eV": 3.19, "below_conduction_band_eV": 2.72}]}, "ground_state": {"method": "r²SCAN", "program": "our DFT code", "energy_above_hull_meV_per_atom": 17, "magnetic_order": "none"}, "notes_on_the_results": {"notes": ["VASP then ran HSE06 on two of the defect's structures and on the perfect cell, with the atoms held. Those are the states that were stable in r²SCAN or might become so, with any other spin that lay lowest in PBEsol but that neither of the two could hold, and the hybrid hasn't tested any other charge. The valence-band top is the perfect cell's highest level, moved by r²SCAN's step from its k-point to the true top, and the gap of 5.9 eV is HSE06's by our DFT code.", "As the Fermi level rises through the gap, the defect's charge goes from 0 to −1. (0/−1) lies 3.19 eV above the valence-band top and 2.72 eV below the conduction-band bottom. No positive state was found to be stable in the gap.", "Counting from the valence-band top, the study from r²SCAN's energies, in the same gap, has (0/−1) at 3.00 eV.", "At a charge of 0, with six unpaired electrons and 99% of the atoms' spin on one Eu, it has 8 O at 2.35 to 2.80 Å, where La had 8 O at 2.41 to 2.85 Å. At a charge of −1, with seven unpaired electrons and 99% of the atoms' spin on one Eu, it has 8 O at 2.47 to 2.87 Å, where La had 8 O at 2.41 to 2.85 Å.", "Where Eu has a partly filled d or f shell, its levels are less sure, since its structures and spins come from semilocal functionals, and a hybrid too can misplace such a shell. Spin–orbit coupling is left out, though it is strong in the f shell of Eu. Much of the conduction-band bottom lies on La, whose 4f levels r²SCAN misplaces, so the defect's levels are less sure than usual.", "HSE06 often makes so wide a gap too narrow, by a few tenths of an eV or, in the widest, by over 2 eV, so levels may lie further from one edge or both than is given, and one just inside the true gap may be missed."]}, "run_times": {"this_property": ["Our DFT code, r²SCAN single point (20 atoms, 36 k-points): 9 s on 4 vCPUs (Intel Xeon).", "Our DFT code, HSE06 single point with band energies (20 atoms, 24 k-points, bands at 4 k-points): 1.7 min on 16 vCPUs (AMD EPYC).", "Our DFT code, r²SCAN single point with band energies (20 atoms, 72 k-points, bands at 4 k-points): 17 s on 4 vCPUs (Intel Xeon).", "Our DFT code, r²SCAN DFPT Γ-point phonons, permittivity and Born charges with their ground state (20 atoms, 36 k-points, further k-points of its own for the field's response): 44 s on 16 vCPUs (AMD EPYC).", "pydefect, finite-size charge corrections, 18 runs: 2 to 3 s each on 4 vCPUs, summing to 39 s.", "Its runs, timed or not, include those on the perfect crystal, and the semilocal search for the defect's structures."]}}